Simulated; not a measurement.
{"formula": "LiMoO2(AsO4)", "space_group": "P2_1", "property": "refractive index and optical absorption", "method": {"name": "r²SCAN by independent particles, moved to HSE06's gap, without excitons, local fields, phonons or spin–orbit coupling", "program": "dft", "known_error": "In our tests on 54 crystals with direct gaps over 1.2 eV, it missed the refractive index measured below the gap by 3% on average, while Abbe numbers were about a quarter too high, and absorption near the edge was often only half the measured."}, "notes": ["The onsets share the error of HSE06's gap. In our tests on 35 oxides of early transition metals to which it gave over 4 eV, HSE06's gap was always wider than the measured one, mostly an edge of absorption, by 1.0 eV on average.", "Coordinates of k are in the reciprocal axes of the conventional cell.", "The remaining notes are on the crystal's structure and ground state.", "The gap in r²SCAN is typically 20 to 30% too narrow, by our tests."], "values": {"refractive_index_at_long_wavelengths": 1.95, "electronic_permittivity": 3.81, "refractive_index_at_589_nm": 2.0, "refractive_index_at_589_nm_by_polarisation": {"at 22° from c": 1.94, "along b": 2.01, "at 18° from a": 2.05}, "birefringence_at_long_wavelengths": 0.107, "birefringence_at_589_nm": 0.114, "abbe_number": 26, "onset_of_direct_absorption_at_1_per_μm_eV": 4.5, "onset_above_band_gap_eV": 0.44, "onset_of_direct_absorption_at_10_per_μm_eV": 4.8, "direct_absorption_at_589_nm_per_μm": 0, "efficiency_of_an_ideal_solar_cell_0.5_μm_thick_by_direct_absorption_percent": 0.0}, "structure": {"cell": {"a": 5.148, "b": 8.54, "c": 10.349, "beta": 94.89}, "sites": [["Li", "2a", -0.0163, 0, 0.377], ["Li", "2a", 0.2931, 0.3217, 0.8943], ["Mo", "2a", 0.1198, 0.6412, 0.3383], ["Mo", "2a", 0.3204, 0.1553, 0.1507], ["As", "2a", 0.1605, 0.9233, 0.8902], ["As", "2a", 0.3711, 0.29, 0.4599], ["O", "2a", 0.034, 0.1125, 0.2163], ["O", "2a", 0.0711, 0.2943, 0.726], ["O", "2a", 0.109, 0.9685, 0.729], ["O", "2a", 0.1217, 0.3612, 0.0592], ["O", "2a", 0.1657, 0.1494, 0.4973], ["O", "2a", 0.2338, 0.0989, 0.9624], ["O", "2a", 0.2494, 0.4714, 0.4825], ["O", "2a", 0.3331, 0.786, 0.454], ["O", "2a", 0.3444, 0.6157, 0.2316], ["O", "2a", 0.394, 0.7915, 0.9291], ["O", "2a", 0.4501, 0.2738, 0.3047], ["O", "2a", 0.4924, 0.985, 0.1743]], "relaxed_in": "r²SCAN", "starting_structure": "a measured one from the Crystallography Open Database"}, "ground_state": {"method": "r²SCAN", "program": "dft", "energy_above_hull_meV_per_atom": 19, "magnetic_order": "none"}, "notes_on_the_results": {"notes": ["Every transition is moved up by 1.21 eV, which makes the least direct gap 4.05 eV, as in HSE06. That is also its band gap.", "The transition across r²SCAN's least direct gap, at the zone-boundary point k = (0, 0, 0.5), is weak: its Kane energy 2|p|²/m is 0.02 eV, as a mean over polarisations. The first transition at that point whose mean Kane energy is 1 eV or more lies 1.52 eV higher.", "Direct absorption that is under 1 per μm, but can still matter in a thick piece, begins at the least direct gap of 4.05 eV.", "The polarisations' onsets lie close together: their spread, from where one reaches 1 per μm to where all do, is 0.04 eV.", "Up to 11 eV, the mean ε₂, smoothed by 0.1 eV, has peaks of 5.7 at 6.2 eV and 3.7 at 9.5 eV."]}, "run_times": {"this_property": ["HSE06 single point with band energies (36 atoms, 24 k-points, bands at 4 k-points): 80 s on 16 vCPUs (AMD EPYC).", "r²SCAN single point with independent-particle optics (36 atoms, 54 k-points, 257 bands, k·p interpolation between the k-points): 72 s on 16 vCPUs (AMD EPYC).", "r²SCAN single point with independent-particle optics (36 atoms, 54 k-points, 1 k-point for the optics, 75 empty bands): 35 s on 16 vCPUs (AMD EPYC).", "Together these used 50 vCPU-minutes."]}}